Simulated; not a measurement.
{"title": "A matched pair for the selective deposition of Mo: MoF₆, with no inhibitor, on Pt(111) and on Si₃N₄", "precursor": "MoF₆ [molybdenum hexafluoride]", "co-reactant": "H₂ [hydrogen]", "series": ["Selective deposition: MoF₆ [molybdenum hexafluoride], with no inhibitor, on two surfaces. The first is each member in turn, and the second is amorphous Si₃N₄ with 4.3 NH₂ and 4.3 NH per nm²"], "method": "Plane-wave PAW DFT, on periodic slabs. Learned potentials quenched any glass and proposed the poses and paths, and r²SCAN+rVV10 refined the lowest, so it gives the structures, bond lengths and charges. The other functionals' energies are single points on those structures, with hybrids only where the slab has a gap. A lower pose or path may exist, and only a few sorts of first reaction were searched.", "known_errors": "Such calculations failed our test of whether they predict a measured selectivity. A kinetic rule, which we fixed beforehand, turned their energies into a call of growth on one surface, on the other, or with no selectivity. It was right for 22 of 50 published cases (44%), where always saying “no selectivity” is right for 25. Of the 25 selective cases it got 6 and had 3 backwards, and it called 9 of the other 25 selective. Where all the functionals agreed it was right for 19 of 38. On 24 further cases it got 11, as does that same guess. This tests the slabs, the energies and that rule together, and says nothing of any one energy's accuracy. The simpler comparisons of rates that are given here weren't tested themselves, and neither they nor the methods' agreement should be read as a forecast of whether or where a film grows. Each surface is one small, ideal patch, which is taken to stay as it is. A rate is that of the most reactive site that was found, however scarce, so a face with few such sites can seem as reactive as one with many. Steps, grain boundaries, dirt, later reactions, the precursor's decomposition in the gas and the growth of nuclei are left out, so a ratio of first steps' rates isn't a film's selectivity. This method's transition states missed our check against measurements: r²SCAN+rVV10 put 18 of 19, mostly of small molecules on silicon and metals, lower against the gas than experiments do, and was off by 0.38 eV on average (76% of their mean size, or 3.7 decades in a rate at 250 °C), and rev-vdW-DF2 by 0.30 eV (59%). A second check judged r²SCAN+rVV10's mean errors by pass marks that we fixed beforehand. Its measurements are mostly of small molecules, and its desorptions mostly of weakly bound ones, near 200 K. The 55 free-energy barriers to desorption from metals were 22% off, mostly too high, which passes, but is no better than guessing one value for all (rev-vdW-DF2 was 30% off, mostly too low, and misses). Without Au and Ag r²SCAN+rVV10's error is 32%, which would miss. The 31 on bare oxides and graphite were 18% off, which passes (rev-vdW-DF2 was 29% off, and misses). The 20 prefactors of desorption were 1.5 decades off, mostly too high, which only just passes, but is no better than guessing one value for all. The 16 free-energy barriers to a first reaction on metals were 26% off, mostly too low, which misses (rev-vdW-DF2 was 26% off, mostly too low, and misses). The 14 free-energy barriers to a layer's decomposition on metals were 51% off, mostly too high, which misses, and is no better than guessing one value for all (rev-vdW-DF2 was 50% off, and misses). The worst was four times too high, in a perfect layer that left its fragments no free site, and 3 more layers gave no value. The 10 chances that a precursor reacts at a collision were 4.2 decades off, too high in 8, which misses, and is no better than guessing one value for all (rev-vdW-DF2 was 4.0 decades off, too high in 8, and misses). About half of those references are our estimates from the dose that saturates a face, whereas the calculation is for its best site. The 12 chances that H₂ or CH₄ reacts at a collision with a metal were 1.6 decades off, too high in 12, which passes (rev-vdW-DF2 was 1.0 decades off, too high in 10, and passes). The 43 full layers' densities were 27% off, which misses. On metals the outcome was right for 42 of 43 molecules that react on heating, and 18 of 27 that leave whole, which misses. Another 5 of its slowest cases hadn't ended. No rate was checked for a precursor of Mo, Ru or Hf, on a native oxide, or for any precursor on a layer. The Si₃N₄ slab isn't in its lowest form. The values here count from the slab as it was prepared, unless they say otherwise.", "definitions": "Energies are electronic ones, in eV, with no zero-point term. A binding energy, a top and a reaction energy count from the surface and the molecule apart, and are negative where they lie lower. A reaction's top is its highest saddle, or what stands in for one, and its products may lie higher still. Its barrier is that top above the whole molecule's bound state, as it's given. No barrier was searched between that state and the gas or a path's start, so the desorption barrier is taken as the binding's size. A reaction's values are those of the site where its path was followed, and its product may lie lower at another. A table of the fastest reaction's rates takes each method's own fastest at each temperature. A star marks what is bound to the surface, and ·H a molecule or ligand that has taken up a hydrogen.", "rates": {"about": "Rates are by transition-state theory, from each named method's energies on r²SCAN+rVV10's structures, with a value for each temperature. The spread is the range of the methods' logarithms. rev-vdW-DF2 and optB88-vdW are close kin, so their agreement shows little. Gases are ideal, with their translation, rigid rotation, symmetry number and spin. Calculated vibrations are r²SCAN+rVV10's harmonic ones, of the whole molecule and of the surface's light atoms that it engages. A small imaginary one counts as real, and any under 50 cm⁻¹ is raised to that. Estimated vibrations come from a rule of ours, which turns a gas's rigid motions into soft vibrations and is fitted to calculated ones, so their prefactors are only typical ones. On 919 calculated states, most of them outside that fit, it misses the free energy's thermal part by 12% on average (about 13-fold in a rate at 280 °C), and by far more with bulky ligands, so it's shifted to match a like calculated state where there is one. Every site is taken to cover 0.2 nm², to match the calculated one, to ignore its neighbours and to trap each molecule that strikes it while it's empty. Desorption follows from that by detailed balance. “At once” marks a constant over kT/h, about 10¹³ s⁻¹, where this theory fails and no spread is given. A reaction's rate is how fast an unreacted site is converted for good, if that were its only reaction. A product can fall back until its by-product leaves, or until a further step uses it up, which is assumed to take a second. Only the time that a site spends unreacted is counted, so a rate can exceed that step's. A reaction with no barrier, whose product lies below the bound molecule, is taken straight from the gas, with no wait as that molecule, so its rate is an upper limit. An H atom that splits off an arriving molecule on a metal is assumed not to return. The rate includes the wait for a molecule, so it can't exceed the collisions, and methods that all reach that limit may still differ on the barrier. Tunnelling, other conformers and a weakly bound molecule's free gliding are left out, so the spread isn't the whole error. These are single steps on an ideal face, and not rates of growth.", "celsius": [250, 400, 550], "pressures_Pa": {"precursor": 10, "co-reactant": 100}}, "surfaces": {"Pt(111)": {"is": "bare Pt(111)", "work_function_eV": {"r²SCAN+rVV10": 5.82}}, "Si₃N₄": {"is": "amorphous Si₃N₄ with 4.3 NH₂ and 4.3 NH per nm²", "note": "This is one patch of 1.2 nm² of one glass, whose sites differ from each other and from other patches'. Its top has tetrahedra that share an edge, which may be unusually reactive.", "slab's_band_edges_from_the_vacuum_eV": {"r²SCAN+rVV10": {"highest_filled": -4.53, "lowest_empty": -0.76}, "HSE06-D3(BJ)": {"highest_filled": -5.15, "lowest_empty": -0.75}}}}, "precursor_on_the_clean_surfaces": {"Pt(111)": {"cell": "1.07 nm², 64 atoms before the gas, 3×3 k-points and 570 eV", "doubts": ["Some of these results are doubtful; see the notes after them."], "whole_molecule": {"held_by": "no bond or hydrogen bond, going by distances", "shortest_distances_Å": {"its F to the face's Pt": 2.62}, "bader_charge_of_the_bound_molecule_e": -0.39, "binding_energy_eV": {"r²SCAN+rVV10": -0.64, "rev-vdW-DF2": -0.38, "optB88-vdW": -0.53, "spread": "0.26 eV (41%)"}, "vibrations": "calculated", "desorption": {"log10_prefactor_per_second_at_400_C": 14.7, "log10_rate_constant_per_second": {"r²SCAN+rVV10": [9.8, 10.9, 11.6], "rev-vdW-DF2": [12.3, 12.9, 13.2], "optB88-vdW": [10.9, 11.8, 12.3], "spread": [2.5, 2.0, 1.6]}}}, "fastest_reaction_by_r²SCAN+rVV10_at_400_C": {"equation": "MoF₆ → MoF₅* + F*", "doubts": ["Some of these results are doubtful; see the notes after them."], "sort": "scission of its Mo–F bond", "lengths_at_its_top_Å": {"Mo–F, parting": 4.64}, "bader_charge_of_the_gas's_atoms_at_its_end_e": -0.58, "barrier_eV": {"r²SCAN+rVV10": 0.88, "rev-vdW-DF2": 1.06, "optB88-vdW": 1.04, "spread": "0.18 eV (20%)"}, "reaction_energy_eV": {"r²SCAN+rVV10": 0.1, "rev-vdW-DF2": 0.51, "optB88-vdW": 0.35, "spread": "0.41 eV (410%)"}, "vibrations": "calculated", "log10_prefactor_per_second_at_400_C": 12.8, "notes_on_the_results": {"doubts": ["By r²SCAN+rVV10 at 400 °C its product mostly falls back, so its rate rests on the assumed further step, and would be higher if that is quicker, as when its parts move apart on the metal or one of them desorbs.", "A stretch of its way has no located saddle, and a higher one may lie there."]}}, "notes_on_the_results": {"doubts": ["The single point of the bound molecule has a force of 0.16 eV/Å, where the run that made its structure had 0.02. That run had no spin, and the single point has moments."]}}, "Si₃N₄": {"cell": "1.16 nm², 105 atoms before the gas, 1×1 k-points and 570 eV", "whole_molecule": {"held_by": "1 bond between its Mo and the face's N and 4 hydrogen bonds between its F and the face's H", "shortest_distances_Å": {"its Mo to the face's N": 2.32, "its F to the face's H": 2.12}, "bader_charge_of_the_bound_molecule_e": -0.38, "binding_energy_eV": {"r²SCAN+rVV10": -1.23, "rev-vdW-DF2": -0.95, "optB88-vdW": -1.14, "HSE06-D3(BJ)": -1.15, "spread": "0.28 eV (23%)"}, "vibrations": "calculated", "desorption": {"log10_prefactor_per_second_at_400_C": 17.3, "log10_rate_constant_per_second": {"r²SCAN+rVV10": [7.0, 9.3, 10.8], "rev-vdW-DF2": [9.7, 11.4, 12.5], "optB88-vdW": [7.9, 10.0, 11.3], "HSE06-D3(BJ)": [7.8, 9.9, 11.3], "spread": [2.7, 2.1, 1.7]}}}, "fastest_reaction_by_r²SCAN+rVV10_at_400_C": {"equation": "N–H* + MoF₆ → N–MoF₅* + HF", "doubts": ["Some of these results are doubtful; see the notes after them."], "sort": "exchange of its F with the face's N–H", "lengths_at_its_top_Å": {"N–H, parting": 1.43, "Mo–F, parting": 1.9, "Mo–N, forming": 2.2}, "barrier_eV": {"r²SCAN+rVV10": 0.59, "rev-vdW-DF2": 0.58, "optB88-vdW": 0.62, "HSE06-D3(BJ)": 0.6, "spread": "0.04 eV (7%)"}, "reaction_energy_with_the_by_product_in_the_gas_eV": {"r²SCAN+rVV10": -0.37, "rev-vdW-DF2": -0.33, "optB88-vdW": -0.47, "HSE06-D3(BJ)": -0.64, "spread": "0.31 eV (84%)"}, "desorption_barrier_of_the_by_product_eV": {"r²SCAN+rVV10": 0.44, "rev-vdW-DF2": 0.39, "optB88-vdW": 0.44, "HSE06-D3(BJ)": 0.35, "spread": "0.09 eV (20%)"}, "vibrations": "calculated", "log10_prefactor_per_second_at_400_C": 12.1, "notes_on_the_results": {"doubts": ["Another proposed path, which might be lower, came to nothing in DFT."]}}, "other_reactions": [{"equation": "MoF₆ → MoF₅* + F*, opening one of the face's Si–N bonds", "r²SCAN+rVV10": {"reaction_energy_eV": -1.85}, "notes_on_the_results": {"doubts": ["At 400 °C its product mostly falls back."]}}]}}, "co_reactant_on_the_clean_surface": {"Pt(111)": {"cell": "1.07 nm², 64 atoms before the gas, 3×3 k-points and 570 eV", "doubts": ["Some of these results are doubtful; see the notes after them."], "whole_molecule": {"held_by": "no bond or hydrogen bond, going by distances", "shortest_distances_Å": {"its H to the face's Pt": 2.55}, "bader_charge_of_the_bound_molecule_e": -0.01, "binding_energy_eV": {"r²SCAN+rVV10": -0.08, "rev-vdW-DF2": -0.05, "optB88-vdW": -0.07, "spread": "0.03 eV"}, "vibrations": "calculated", "desorption": {"log10_prefactor_per_second_at_400_C": 10.8, "log10_rate_constant_per_second": {"r²SCAN+rVV10": [11.1, 11.1, 11.0], "rev-vdW-DF2": [11.4, 11.3, 11.2], "optB88-vdW": [11.2, 11.2, 11.1], "spread": [0.3, 0.2, 0.2]}}}, "fastest_reaction_by_r²SCAN+rVV10_at_400_C": {"equation": "H₂ → H* + H* (one of its paths)", "doubts": ["Some of these results are doubtful; see the notes after them."], "sort": "a reaction in which its H–H bond parts", "bader_charge_of_the_gas's_atoms_at_its_end_e": -0.01, "reaction_energy_eV": {"r²SCAN+rVV10": -1.05, "rev-vdW-DF2": -0.78, "optB88-vdW": -0.69, "spread": "0.36 eV (34%)"}, "vibrations": "calculated", "notes_on_the_results": {"doubts": ["No barrier was found on the path to its product. By r²SCAN+rVV10 at 400 °C its H could return within a second, so its rate holds only if that H is carried off."]}}, "log10_rate_of_the_fastest_reaction_per_site_per_second": {"r²SCAN+rVV10": [6.2, 6.2, 6.1], "rev-vdW-DF2": [6.2, 6.2, 6.1], "optB88-vdW": [6.2, 6.2, 6.1], "spread": [0.0, 0.0, 0.0]}, "other_reactions": [{"equation": "H₂ → H* + H* (one of its paths)", "doubts": ["Some of these results are doubtful; see the notes after them."], "r²SCAN+rVV10": {"top_eV": -0.06, "reaction_energy_eV": -1.05}, "notes_on_the_results": {"doubts": ["Its saddle is very loose, or another motion's."]}}], "notes_on_the_results": {"doubts": ["The program warned of the electronic state or energy of the bound molecule (unconfirmed nonmagnetic state)."]}}}, "co_reactant_on_what_the_precursor_leaves_at_250_C": {"Si₃N₄": {"the_fragment": "It's the product of N–H* + MoF₆ → N–MoF₅* + HF. The fragment is taken as given. By r²SCAN+rVV10 at 250 °C and 10 Pa it forms at 10^4.0 s⁻¹ for each site. That first reaction has doubts of its own. An atom that is called the face's may be the fragment's.", "cell": "1.16 nm², 110 atoms before the gas, 1×1 k-points and 570 eV", "whole_molecule": {"held_by": "no bond or hydrogen bond, going by distances", "shortest_distances_Å": {"its H to the face's Si": 3.14}, "bader_charge_of_the_bound_molecule_e": 0.0, "binding_energy_eV": {"r²SCAN+rVV10": -0.08, "rev-vdW-DF2": -0.09, "optB88-vdW": -0.11, "HSE06-D3(BJ)": -0.1, "spread": "0.03 eV"}, "vibrations": "calculated", "desorption": {"log10_prefactor_per_second_at_400_C": 12.4, "log10_rate_constant_per_second": {"r²SCAN+rVV10": [12.7, 12.6, 12.6], "rev-vdW-DF2": [12.6, 12.6, 12.5], "optB88-vdW": [12.4, 12.4, 12.4], "HSE06-D3(BJ)": [12.5, 12.5, 12.4], "spread": [0.3, 0.2, 0.2]}}}, "fastest_reaction_by_r²SCAN+rVV10_at_400_C": {"equation": "MoF₅* + H₂ → MoHF₄* + HF", "doubts": ["Some of these results are doubtful; see the notes after them."], "sort": "transfer of its hydrogen to the fragment's F", "lengths_at_its_top_Å": {"H–H, parting": 2.05, "Mo–F, parting": 3.18, "Mo–H, forming": 1.65}, "barrier_eV": {"r²SCAN+rVV10": 0.89, "rev-vdW-DF2": 0.95, "optB88-vdW": 1.01, "HSE06-D3(BJ)": 0.98, "spread": "0.12 eV (13%)"}, "top_eV": {"r²SCAN+rVV10": 0.81, "rev-vdW-DF2": 0.86, "optB88-vdW": 0.9, "HSE06-D3(BJ)": 0.88, "spread": "0.09 eV (11%)"}, "reaction_energy_with_the_by_product_in_the_gas_eV": {"r²SCAN+rVV10": 1.25, "rev-vdW-DF2": 1.23, "optB88-vdW": 1.31, "HSE06-D3(BJ)": 0.86, "spread": "0.45 eV (36%)"}, "the_same_with_the_product_settled_to_a_lower_form_which_the_rates_do_not_use_eV": {"r²SCAN+rVV10": 1.02, "rev-vdW-DF2": 0.99, "optB88-vdW": 1.09, "HSE06-D3(BJ)": 0.54, "spread": "0.55 eV (54%)"}, "desorption_barrier_of_the_by_product_eV": {"r²SCAN+rVV10": 0.64, "rev-vdW-DF2": 0.59, "optB88-vdW": 0.63, "HSE06-D3(BJ)": 0.6, "spread": "0.05 eV (8%)"}, "vibrations": "calculated", "log10_prefactor_per_second_at_400_C": 9.0, "notes_on_the_results": {"doubts": ["Its saddle is very loose, or another motion's."]}}, "log10_rate_of_the_fastest_reaction_per_site_per_second": {"r²SCAN+rVV10": [-6.8, -4.6, -3.3], "rev-vdW-DF2": [-7.2, -5.0, -3.6], "optB88-vdW": [-7.6, -5.2, -3.8], "HSE06-D3(BJ)": [-7.3, -5.1, -3.7], "spread": [0.8, 0.6, 0.5]}}}, "comparison": {"about": "These are calculated steps on ideal slabs, and no forecast of whether or where a film grows, even where the methods agree. A rule that we built on such steps called 22 of 50 published cases of selective deposition rightly (44%), where always saying “no selectivity” gets 25. What follows comes from the same states as the rates above. The precursor's uptake is how often an empty site gains it for at least a second. Where the bound molecule stays that long, every collision is assumed to count, less any that a calculated saddle before that state turns back. Otherwise it's the collisions times the chance of its likeliest reaction that leaves its central atom there. It has a range where a product can fall back or carry that atom off, or where the whole molecule, if it ignored its neighbours, would fill most sites but leaves within a second, as the further step that uses that state up takes a second or no time. Where r²SCAN+rVV10 has a by-product leave within that second, its calculated exit is the further step, and gives no range.", "log10_of_the_precursor's_uptake_on_Pt(111)_over_that_on_Si₃N₄": {"r²SCAN+rVV10": ["-16.4 to -5.2", "-15.1 to -3.7", "-14.0 to -2.4"], "rev-vdW-DF2": ["-18.2 to -7.4", "-16.2 to -5.0", "-14.9 to -3.5"], "optB88-vdW": ["-18.4 to -7.5", "-16.1 to -4.9", "-15.8 to -3.4"], "spread": [2.3, 1.3, 1.8]}, "at_400_C": "By r²SCAN+rVV10, on Pt(111) the precursor is taken up by reacting (MoF₆ → MoF₅* + F*), at under 10^-10 s⁻¹, or at about 10^-1 s⁻¹ if that product, which can fall back, is used up at once. On Pt(111) part of that reaction's way has no calculated top, so the rate may be too high. On Si₃N₄ the precursor is taken up by reacting (N–H* + MoF₆ → N–MoF₅* + HF), at about 10^3 s⁻¹. Its calculated uptake is at least tenfold faster on Si₃N₄ by all 3 methods."}, "run_times": {"about": "Measured hours of all the calculations that this pair draws on, most of which other records share. A card is a GPU.", "programs": ["dft", "dft", "PET-MAD-S 1.6.0", "simple-dftd3 1.7"], "r²SCAN+rVV10": {"core_hours": 700.36}, "rev-vdW-DF2": {"core_hours": 48.31}, "optB88-vdW": {"core_hours": 49.77}, "HSE06-D3(BJ)": {"core_hours": 2.89, "card_hours": 0.09}, "searches, and other runs": {"core_hours": 164.25, "card_hours": 0.1}}}